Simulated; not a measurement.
{"formula": "Sc2MnGa3", "space_group": "P6_3/mmc", "property": "magnetic ground state among collinear orders", "method": {"name": "r²SCAN", "program": "dft", "known_error": "On metals of V to Ni other than oxides and halides in our tests, it told rightly whether a magnet has a net moment or is an antiferromagnet in 82 of 96, made strong magnets' net moments 14% too large on average, and gave moments to 13 of 22 that have no magnetic order. Its competing phases and elements may have used any of our builds. Put on one zero, their energies agreed within 0.13 meV per atom in nine of ten, but about one magnetic run in fifty ended in another state."}, "notes": ["The moments are spins alone, and a site's is that within a sphere whose radius is about 0.4 of its atom's shortest bond.", "Moments that are too large can reverse the polarisation's sign, as they do in iron.", "In our tests r²SCAN made most magnetic metals' net moments too large, a few by over half. A weak moment can be several times too large, and even a large one may not be real."], "caution": "Some of these results are doubtful; see the notes after them.", "structure": {"cell": {"a": 5.354, "c": 8.273}, "sites": [["Sc", "4f", "1/3", "2/3", 0.0579], ["Mn", "2a", 0, 0, 0], ["Ga", "6h", 0.8295, 0.659, 0.25]], "relaxed_in": "r²SCAN", "starting_structure": "a calculated one from the Alexandria database"}, "values": {"magnetic_order": "ferromagnetic", "kind_of_order_is_decided_in_this_method": true, "net_moment_μB_per_formula_unit": 2.08, "magnetisation_T": 0.24, "site_moments_μB": {"Sc": -0.45, "Mn": 3.47}, "spin_polarisation_at_fermi_level_percent": -28, "list_of_orders": [{"order": "parallel spins", "energy_meV_per_magnetic_atom": 0}, {"order": "spins opposed in none of the Mn–Mn pairs at 4.14 Å and 1/3 at 5.35 Å", "energy_meV_per_magnetic_atom": 29}, {"order": "spins opposed in none of the Mn–Mn pairs at 4.14 Å and 2/3 at 5.35 Å", "energy_meV_per_magnetic_atom": 54}, {"order": "parallel spins with other moments on Sc", "energy_meV_per_magnetic_atom": 54}, {"order": "spins opposed in all of the Mn–Mn pairs at 4.14 Å and 2/3 at 5.35 Å", "energy_meV_per_magnetic_atom": 139}]}, "ground_state": {"method": "r²SCAN", "program": "dft", "energy_above_hull_meV_per_atom": 0}, "notes_on_the_results": {"notes": ["By their coarse meshes of k-points, the list's energies can be several meV off.", "The polarisation is averaged over about 0.1 eV, and is negative since it favours the minority spin.", "The opposed moments on Sc are too small to count in the order's name, and over 0.5 μB they would make it ferrimagnetic.", "This is the lowest state found from eight collinear starts. The list's distances and energies, per Mn, are from rougher runs with fewer k-points, on the structure relaxed from parallel spins. With the two compared states relaxed and with the full k-points, the best other state of short period (spins opposed in none of the pairs at 4.14 Å and 2/3 at 5.35 Å) lies 46 meV per Mn higher. An order that turns over less often, as with two layers up and two down, or unevenly, as with one spin in four, lies closer to parallel spins, at +22 meV per Mn with the full k-points, but isn't counted as the best other state. The list leaves out further states, from +108 up."]}}